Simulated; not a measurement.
{"formula": "PtS", "space_group": "P4_2/mmc", "property": "relaxed structure and ground state", "method": {"name": "PBE", "program": "dft", "in_general": "The crystal is relaxed with density functional theory in a plane-wave PAW code, using PBE, a GGA functional, with spin. DFT starts from a learned potential's guess (PET-MAD or PET-OMat) where that lies near the starting structure, and from the starting structure too where the guess goes far. A few collinear magnetic orders are tried wherever a moment survives, and the relaxation keeps the starting symmetry unless such an order lowers it. All this is at 0 K, for perfectly ordered crystals, without zero-point energy, spin–orbit coupling, a Hubbard U or long-range dispersion forces."}, "structure": {"cell": {"a": 3.531, "c": 6.112}, "sites": [["Pt", "2c", 0, 0.5, 0], ["S", "2e", 0, 0, 0.25]], "relaxed_in": "PBE", "starting_structure": "a measured one from the Crystallography Open Database", "before_relaxation": {"space_group": "P4_2/mmc", "cell": {"a": 3.47, "c": 6.1}, "sites": [["Pt", "2c", 0, 0.5, 0], ["S", "2e", 0, 0, 0.25]]}}, "values": {"volume_Å3_per_atom": 19.06, "density_g_per_cm3": 9.9, "formation_energy_eV_per_atom": -0.439, "band_gap_eV": 0.42, "least_direct_gap_eV": 0.42, "magnetic_order": "none"}, "measured": ["Measured at an unlisted temperature: a = 3.470 Å and c = 6.100 Å (Bannister, Mineralogical Magazine and Journal of the Mineralogical Society, 1932; COD 1011334). Cells that old were often given in kX units, and so may be 0.2% too short. The relaxed volume is 3.8% larger."], "notes_on_the_results": {"notes": ["Relaxed PtS: space group P4_2/mmc, 4 atoms in the primitive cell, 19.06 Å³ per atom, 9.90 g/cm³", "Neighbours: Pt has 4 S at 2.34 Å [PtS₄ square, angles 82 to 98°]. S has 4 Pt at 2.34 Å. The shortest Pt–Pt distance is 3.53 Å.", "Formation energy: −0.439 eV per atom, from fcc Pt (space group Fm-3m) and orthorhombic S₈ (space group Fddd).", "Magnetism: no moments survive from a start with parallel spins.", "Band gap (PBE): 0.42 eV, direct, at M."]}, "run_times": {"this_calculation": ["PBE single point, 3 runs (4 atoms): from 1 s (486 k-points) to 4 s (128 k-points, spin-polarised) on 4 vCPUs (AMD EPYC), summing to 7 s.", "PBE relaxation (4 atoms, 294 k-points, 4 steps): 7 s on 4 vCPUs (AMD EPYC).", "PBE single point with band energies, 2 runs (4 atoms, 294 k-points): 1 s (bands at 3 k-points) and 3 s (bands at 162 k-points) on 4 vCPUs (AMD EPYC).", "Together these used 72 vCPU-seconds."]}}